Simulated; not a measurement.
{"fragment": "CHCCH", "formula": "C3H2", "face": "Rh(111)", "about": "Part of a network of reactions for the thermal atomic layer deposition of Rh on itself. The slab was cut from the crystal at rev-vdW-DF2's lattice (a = 3.811 Å), and is 6.6 Å thick, with its lowest 50% of atoms held. In rev-vdW-DF2's tests of this slab with Cl, CO and an adatom, a finer k-mesh than the energies' moved an energy of adsorption by up to 0.01 eV (0.6%), a wider cell (where the site was the same) by 0.04 eV (2.1%), and more held layers by 0.06 eV (3.0%), where the percentages are of those energies' mean size. The clean slab has no moment in rev-vdW-DF2, but r²SCAN+rVV10 has a magnetic state that is 3 meV an atom lower, which isn't used.", "method": "Plane-wave PAW DFT. rev-vdW-DF2 made the structures and vibrations, from starts that learned potentials proposed, and r²SCAN+rVV10, optB88-vdW and RPBE are single points on those structures. optB88-vdW is close kin to rev-vdW-DF2, so their agreement shows little, and RPBE has no dispersion, so it binds large fragments too weakly. A star marks what is adsorbed. Each fragment is alone in its cell on a clean face, where a film that grows is crowded and rough. Energies are electronic, with no zero-point energy unless they say so. The slab is Rh64, with its lowest 32 atoms held, in a cell of 1.01 nm² by 25 Å, with a dipole correction. Its k-mesh is 2×2 shifted for structures and 3×3 shifted for energies, which are extrapolated from a Gaussian smearing of 0.2 eV. Each energy had a search for lower electronic states. rev-vdW-DF2's also tested for a magnet, and the other methods have spin only where it found one. Free molecules and solids were relaxed in rev-vdW-DF2 too, in cells and meshes of their own, and each method has one cutoff for them and the slab. Atoms count as bonded within 1.22 times the sum of their covalent radii plus 0.1 Å, and hollows of different stacking aren't told apart. Wavenumbers are with the slab held still, so by the reduced mass the stretch of a bond to one of its atoms is too low, by up to about half where that atom is much the lighter.", "search": "The learned potential PET-MAD relaxed 112 starts, which were made by docking it at random sites. It then tried 64 changes to the lowest. Another learned potential relaxed 144 more starts. DFT relaxed 3 of the proposed structures.", "known_errors": ["Against 9 binding energies of H, O and small molecules on Ru, Rh and Ir, derived from measurements, the mean absolute error was 0.33 eV (29% of the mean size) in rev-vdW-DF2, 0.49 (43%) in r²SCAN+rVV10, 0.33 (29%) in optB88-vdW and 0.29 (25%) in RPBE. In rev-vdW-DF2, all of them were too strong. RPBE's error is mostly that of NH₃ and two alkanes, which it binds too weakly or not at all. In rev-vdW-DF2, 7 differences between them of over 0.2 eV (0.61 on average) were 25% off, and 100% had the right sign. So rev-vdW-DF2 missed our pass mark (0.2 eV and 25%, with differences under 50% off and 85% right in sign). Trends between faces are barely tested. No measured case had a halogen, a precursor or a large ligand, or was on Mo or a compound.", "A random 75 early fragments were searched again, about three times as hard and from another seed. In rev-vdW-DF2 that found a state over 0.1 eV lower (3% of a mean formation energy) in 6 of them, by at most 0.8 eV. The larger ones among them had had about 50 to 65 starts on PET-MAD, where later ones have 112."], "first_starts_that_became_something_else_on_PET-MAD": {"CHCC* + H*": 1, "CHCHC*": 1}, "formation_energy_eV": {"reaction": "3 CH4(g) → CHCCH* + 5 H2(g)", "rev-vdW-DF2": 3.07, "r²SCAN+rVV10": 3.31, "optB88-vdW": 3.18, "RPBE": 4.18, "range": "1.11 eV, 32% of their mean size (0.24 eV without RPBE)", "signs": "agree"}, "in_rev-vdW-DF2": {"bonded": "C to 2 Rh (×3)", "bonds_to_the_slab_Å": {"C1–Rh(s)": [2.03, 2.16], "C3–Rh(s)": [2.08, 2.09], "C4–Rh(s)": [2.03, 2.16]}, "own_bonds_Å": {"C1–H2": 1.09, "C1–C3": 1.38, "C3–C4": 1.38, "C4–H5": 1.09}, "bader_charge_e": -0.38, "bader_charges_e": {"C1": -0.14, "H2": 0.1, "C3": -0.3, "C4": -0.14, "H5": 0.1}, "work_function_eV": {"clean": 5.43, "with_it": 4.96}, "d_band_centre_of_the_bonded_atoms_when_clean_eV": -1.77, "largest_move_of_a_slab_atom_Å": 0.15, "wavenumbers_cm-1": "198 275 288 377 436 505 548 703 706 905 966 1016 1541 3043 3044", "poses_and_their_eV_above_it_on_the_structures_mesh": [["C to 2 Rh (×3)", 0.0], ["C to 3 Rh; H to 1 Rh", 2.04]], "structure_Å": "C1 0.00 0.00 1.70; H2 -0.62 -0.30 2.55; C3 1.37 -0.07 1.61; C4 2.75 -0.12 1.69; H5 3.36 0.19 2.55; Rh(s) 0.64 -1.27 0.07; Rh(s) -0.66 1.12 0.15; Rh(s) 2.10 1.14 0.07; Rh(s) 3.43 -1.23 0.14"}, "run_times": ["a search for a fragment's poses with the learned potential PET-MAD (69 atoms): 274 s on 16 vCPUs (AMD EPYC).", "relaxations with a learned potential, and not DFT (69 atoms): 21 s on one shared H100.", "rev-vdW-DF2 relaxation of a slab, 4 runs (64 to 69 atoms): 27 to 112 s each on 16 vCPUs (AMD EPYC).", "rev-vdW-DF2 single point on a slab, with a search for lower electronic states, 3 runs (64 to 69 atoms): 18 to 271 s each on 16 vCPUs (AMD EPYC).", "r²SCAN+rVV10 single point on a slab, with a search for lower electronic states, 2 runs (64 to 69 atoms): 101 to 281 s each on 16 vCPUs (AMD EPYC, Intel Xeon).", "optB88-vdW single point on a slab, with a search for lower electronic states, 2 runs (64 to 69 atoms): 40 to 49 s each on 16 vCPUs (AMD EPYC).", "RPBE single point on a slab, with a search for lower electronic states, 2 runs (64 to 69 atoms): 29 to 36 s each on 16 vCPUs (AMD EPYC).", "rev-vdW-DF2 force constants of an adsorbate by finite differences in the DFT code (69 atoms): 1,734 s on 16 vCPUs (Intel Xeon)."]}